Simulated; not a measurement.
{"formula": "CoTaTe2", "space_group": "P3m1", "property": "Seebeck coefficient against doping and temperature", "of": {"carriers": "holes"}, "method": {"name": "Boltzmann equation at a constant relaxation time, on HSE06's bands with spin–orbit coupling, as our own script fitted them to its levels and r²SCAN's", "program": "The DFT code and BoltzTraP2 26.3.1", "known_error": "In our tests on 16 doped crystals with gaps under 1 eV in r²SCAN, it missed 66 measured coefficients by 20 μV/K in the median, and nine in ten by under 70."}, "notes": ["BoltzTraP2 interpolated the bands from 492 k-points that symmetry leaves distinct, and misses further points near the edges by about 1 meV.", "Each mass is that of one parabolic band with as many holes and the same conductivity or Seebeck coefficient. Those are of the holes alone, and count the undoped crystal's own among them.", "The values without an axis are for grains of all orientations side by side.", "While one sign of carrier conducts, the coefficient depends on how the relaxation time changes with energy, and not on its length. The second set of values has scattering in proportion to the density of states, which in doped crystals missed measurements by more, nearly always falling short, and sometimes had the wrong sign.", "The highest power factor is sought among the dopings of 10¹⁷ to 10²¹ per cm³ that give the coefficient the carriers' own sign, and leave the Fermi level within 0.5 eV of the gap.", "Doping only moves the Fermi level in the static crystal's bands, which is crude at 10²¹ per cm³. Phonon drag and polarons are left out, and whether the crystal can be so doped or so heated isn't calculated.", "The remaining notes are on the crystal's structure and ground state.", "Without spin–orbit coupling, a narrow gap in r²SCAN+rVV10 of a compound of Sb, Te, Hg or Tl can be too wide as well as too narrow.", "With spin–orbit coupling a gap in r²SCAN+rVV10 is usually too narrow, so it needn't be nearer the real one than the gap without."], "structure": {"cell": {"a": 3.975, "c": 6.916}, "sites": [["Co", "1a", 0, 0, 0], ["Ta", "1b", "1/3", "2/3", 0.1212], ["Te", "1a", 0, 0, 0.364], ["Te", "1c", "2/3", "1/3", 0.831]], "relaxed_in": "r²SCAN+rVV10", "starting_structure": "a calculated one from the Alexandria database"}, "values": {"net_doping_per_cm3": [1e+18, 1e+19, 1e+20, 1e+21], "seebeck_coefficient_microvolt_per_K": {"300 K": [514, 319, 150, 30], "600 K": [555, 414, 224, 62], "900 K": [141, 352, 265, 93]}, "seebeck_coefficient_with_scattering_by_density_of_states_microvolt_per_K": {"300 K": [464, 268, 102, 7], "600 K": [542, 358, 173, 23], "900 K": [386, 378, 214, 43]}, "seebeck_coefficient_by_axis_microvolt_per_K": {"a": {"300 K": [549, 354, 177, 32], "600 K": [561, 438, 241, 66], "900 K": [88, 344, 278, 99]}, "c": {"300 K": [480, 283, 109, 22], "600 K": [544, 372, 185, 46], "900 K": [307, 372, 231, 68]}}, "conductivity_over_relaxation_time_1e18_per_ohm_m_s": {"300 K": [0.033, 0.33, 3.5, 35], "600 K": [0.039, 0.36, 3.7, 33], "900 K": [0.27, 0.45, 3.6, 31]}, "conductivity_over_relaxation_time_by_axis_1e18_per_ohm_m_s": {"a": {"300 K": [0.025, 0.25, 3.2, 40], "600 K": [0.038, 0.35, 3.8, 39], "900 K": [0.3, 0.49, 3.8, 36]}, "c": {"300 K": [0.051, 0.5, 4.2, 23], "600 K": [0.042, 0.39, 3.5, 22], "900 K": [0.19, 0.39, 3.0, 20]}}, "undoped_seebeck_coefficient_microvolt_per_K": {"600 K": 98, "900 K": 93}, "undoped_seebeck_coefficient_with_scattering_by_density_of_states_microvolt_per_K": {"600 K": 524, "900 K": 379}, "undoped_seebeck_coefficient_by_axis_microvolt_per_K": {"a": {"600 K": -10, "900 K": 35}, "c": {"600 K": 377, "900 K": 282}}, "undoped_conductivity_over_relaxation_time_1e18_per_ohm_m_s": {"600 K": 0.014, "900 K": 0.26}, "undoped_conductivity_over_relaxation_time_by_axis_1e18_per_ohm_m_s": {"a": {"600 K": 0.015, "900 K": 0.3}, "c": {"600 K": 0.012, "900 K": 0.18}}, "undoped_carriers_of_each_sign_per_cm3": {"600 K": 2.4e+17, "900 K": 4.6e+18}, "fermi_level_below_the_valence_band_top_eV": {"300 K": [-0.09, -0.03, 0.06, 0.29], "600 K": [-0.23, -0.11, 0.02, 0.28], "900 K": [-0.27, -0.21, -0.03, 0.26]}, "conductivity_mass_in_electron_masses": {"300 K": [0.84, 0.84, 0.8, 0.81], "600 K": [0.79, 0.78, 0.77, 0.85], "900 K": [0.79, 0.79, 0.79, 0.92]}, "seebeck_mass_in_electron_masses": {"300 K": [1.2, 1.2, 1.3, 0.98], "600 K": [1.3, 1.3, 1.3, 1.0], "900 K": [1.2, 1.2, 1.2, 1.1]}, "highest_power_factor_over_relaxation_time_1e10_W_per_m_K2_s": {"300 K": 9.0, "600 K": 22, "900 K": 33}, "doping_at_that_power_factor_per_cm3": {"300 K": 2e+20, "600 K": 3e+20, "900 K": 4e+20}, "seebeck_coefficient_at_that_power_factor_microvolt_per_K": {"300 K": 107, "600 K": 152, "900 K": 161}, "gap_of_these_bands_eV": 0.7}, "ground_state": {"method": "r²SCAN+rVV10", "program": "dft", "energy_above_hull_meV_per_atom": 0, "magnetic_order": "none"}, "notes_on_the_results": {"notes": ["The bands are r²SCAN's, corrected by a fit to HSE06's own levels at 53 k-points. Near the edges the fit misses a point that is left out of it by about 6 meV, on average.", "The bands have a gap of 0.70 eV, against a gap of 0.41 eV in r²SCAN with spin–orbit coupling.", "Within 0.3 eV of their top, the valence bands have maxima at a point near k = (0.06, 0, 0) (one valley, in one spin–orbit branch) and at Γ (one valley, 0.06 eV lower). Here k is in the reciprocal axes of the conventional cell. Valleys with a barrier of under 15 meV between them count as one. Where the coupling parts the spins, a valley that is named for a point may lie beside it.", "The undoped crystal's own electrons and holes change the coefficient by 10 μV/K or more up to 10¹⁸ per cm³ at 600 K and up to 10¹⁹ at 900 K, and the second set's often at heavier doping and lower temperature too. Those values hang on the gap, and on giving electrons and holes the same relaxation time.", "The undoped values hang on the gap, and the coefficient above all on the assumption that electrons and holes have the same relaxation time. At 300 K the gap is too wide for the sums to give them."]}, "run_times": {"this_property": ["r²SCAN single point, 2 runs (4 atoms): 5 s (144 k-points) and 8 s (450 k-points) on 4 vCPUs (AMD EPYC).", "r²SCAN single point with band energies, 3 runs (4 atoms, 288 k-points): from 7 s (bands at 12 k-points) to 14 s (bands at 162 k-points) on 4 vCPUs (AMD EPYC), summing to 31 s.", "r²SCAN+SOC single point with band energies, 5 runs (4 atoms, 243 k-points): from 20 s (bands at 12 k-points) to 45 s (bands at 54 k-points) on 4 vCPUs (Intel Xeon), summing to 2.4 min.", "r²SCAN+SOC single point with band energies, 4 runs (4 atoms, 243 k-points): from 12 s (bands at 110 k-points) to 22 s (bands at 126 k-points) on 16 vCPUs (Intel Xeon), summing to 70 s.", "Gaussian-process model of a hybrid's correction to the bands, 3 runs: 1 s each on 4 vCPUs (AMD EPYC), summing to 3 s.", "HSE06+SOC single point with band energies, 2 runs (4 atoms, 75 k-points, light settings): 47 s (bands at 23 k-points) and 47 s (bands at 18 k-points) on 16 vCPUs (AMD EPYC).", "BoltzTraP2, band interpolation and Boltzmann transport (4 atoms, 12 bands, 492 irreducible k-points): 17 s on 4 vCPUs (AMD EPYC).", "BoltzTraP2, band interpolation and search for valleys (4 atoms, 12 bands, 492 irreducible k-points): 15 s on 4 vCPUs (AMD EPYC).", "Together these used 59 vCPU-minutes."]}}